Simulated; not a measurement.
{"formula": "Fr2NaFeF6", "space_group": "Fm-3m", "property": "orbital make-up of the electronic states", "method": {"name": "r²SCAN+U (U = 2.5 eV on Fe), with Löwdin's projections of the states", "program": "our DFT code", "known_error": "In our tests on eleven compounds of Cr to Ni, VASP's U, which acts on other orbitals than our DFT code's, gave the d states 1 to 9 points more of the valence edge, in one made the lowest empty state another band's, and moved the d states' centre up by up to 0.4 eV and the anion's p down by up to 0.6 in the five where those were compared, while another choice of orbitals often changes a share by 10 to 60% of itself."}, "notes": ["Our DFT code projects the states on free atoms' orbitals, made orthogonal by Löwdin's method, and our own script averages over energy, so counts and shares are approximate.", "A shell's centre is the mean energy of the middle 80% of its filled states, over all its element's atoms, and its marks are the means around their 10% and 90% points. Its count includes its share of the bonds, so a formally empty shell has one too.", "What a shell has below the lowest energy that is counted, as in the 2s bands of N, O and F, is left out, so its count can be short.", "Energies are from the valence-band top, and states are counted down to −12 eV. A shell may have gaps between its marks, so its centre is a mean and needn't be a level. Weight in a distant band can pull a mark far out, and the centre too.", "The U lowers the filled states of the shell that it acts on and raises the empty ones, so these figures depend on its size.", "The shares of the highest filled and the lowest empty state are means over any states that are degenerate with them. Those within 0.3 eV can differ, since a flatter band nearby can outweigh that state.", "The rest of the states lies in shells that aren't named, such as most elements' outer s, or in no orbital, as between the atoms. Most metals' empty p shells aren't projected on, so their neighbours' counts and shares take in part of that weight.", "The values leave out spin–orbit coupling.", "The remaining notes are on the crystal's structure and ground state.", "Nearly all the compounds of Fr from which the hull is built are copies of like elements' compounds, so a missing competing phase is likelier than usual.", "In our tests on five chlorides and bromides, the gap in r²SCAN with a U was up to 1.5 eV too narrow. We have tested no fluoride, whose gap may be several eV too narrow.", "r²SCAN+U can choose the wrong magnetic order, or give one to a crystal that really has none."], "caution": "The crystal's structure or ground state is in some doubt; see the notes after the results.", "structure": {"cell": {"a": 8.871}, "sites": [["Fr", "8c", 0.25, 0.25, 0.25], ["Na", "4a", 0, 0, 0], ["Fe", "4b", 0.5, 0.5, 0.5], ["F", "24e", 0.2783, 0, 0]], "relaxed_in": "r²SCAN+U (U = 2.5 eV on Fe)", "starting_structure": "a guess, made by putting other elements into another crystal's structure, with its cell estimated from like compounds, by learned potentials and a fit to DFT's volumes"}, "values": {"filled_shells": {"Fe 3d": {"electrons_per_atom": 5.5, "centre_eV": -4.9, "lower_mark_eV": -5.8, "upper_mark_eV": -1.0}, "F 2p": {"electrons_per_atom": 5.8, "centre_eV": -1.61, "lower_mark_eV": -3.6, "upper_mark_eV": -0.6}}, "shares_within_0.3_eV_of_the_valence_band_top_percent": {"F 2p": 74, "Fe 3d": 23, "the rest": 3}, "shares_within_0.3_eV_of_the_conduction_band_bottom_percent": {"Fe 3d": 92, "F 2p": 8, "the rest": 1}, "shares_of_the_highest_filled_state_percent": {"F 2p": 75, "Fe 3d": 23, "the rest": 1}, "shares_of_the_lowest_empty_state_percent": {"Fe 3d": 92, "F 2p": 7, "the rest": 1}}, "ground_state": {"method": "r²SCAN+U", "program": "our DFT code", "energy_above_hull_meV_per_atom": 14, "magnetic_order": "antiferromagnetic", "kind_of_order_is_decided_in_this_method": false}, "notes_on_the_results": {"notes": ["The remaining notes are on the crystal's structure and ground state.", "The crystal lies 14 meV per atom above another structure of this formula, one built by analogy with a form of Cs₂NaFeF₆, in space group R-3m.", "The magnetic order is undecided, since the lowest states are too close to rank with confidence."]}, "run_times": {"this_property": ["Our DFT code, r²SCAN+U single point with density of states (20 atoms, 48 k-points, 567-point k-mesh for the density of states, spin-polarised): 26 s on 16 vCPUs (AMD EPYC)."]}}